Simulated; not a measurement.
{"formula": "C12H12Ag2N8Zn", "space_group": "P-42_1c", "property": "band gap under pressure", "method": {"name": "r²SCAN+rVV10, from cells of slightly less and more volume with the shape and atoms relaxed, at 0 K", "program": "dft", "known_error": "In our tests of r²SCAN on nine mostly stiff crystals without moments, the gap's dE/d ln V was on average 1.0 eV from the measured one and its dE/dP 7 meV per GPa, though a soft crystal's error per GPa can be many times that."}, "notes": ["The remaining notes are on the crystal's structure and ground state.", "The gap in r²SCAN+rVV10 is typically 20 to 30% too narrow, by our tests."], "caution": "Some of these results are doubtful; see the notes after them.", "structure": {"cell": {"a": 11.285, "c": 5.966}, "sites": [["Ag", "4d", 0, 0.5, 0.1448], ["Zn", "2a", 0, 0, 0], ["C", "8e", 0.0163, 0.245, 0.8123], ["C", "8e", 0.1258, 0.8533, 0.656], ["C", "8e", 0.1218, 0.7427, 0.5613], ["N", "8e", -0.0381, 0.1397, 0.8149], ["N", "8e", 0.0311, 0.6807, 0.6614], ["H", "8e", 0.0724, 0.183, 0.3795], ["H", "8e", 0.091, 0.267, 0.9178], ["H", "8e", 0.1757, 0.7045, 0.4308]], "relaxed_in": "r²SCAN+rVV10", "starting_structure": "a measured one from the Crystallography Open Database"}, "values": {"gap_slope_with_pressure_meV_per_GPa": null, "gap_slope_with_log_volume_eV": null, "least_direct_gap_slope_with_log_volume_eV": null, "hydrostatic_bulk_modulus_GPa": 22.1}, "ground_state": {"method": "r²SCAN+rVV10", "program": "dft", "energy_above_hull_meV_per_atom": 181, "band_gap_eV": 3.95, "magnetic_order": "none"}, "notes_on_the_results": {"notes": ["With 2% less and more volume (steps of 0.02 in ln V), and the shape and atoms relaxed, the pressure changes by +0.48 and −0.40 GPa, which is a bulk modulus of 22.1 GPa. Each 1% of volume changes a by 0.24% and c by 0.51%.", "The r²SCAN+rVV10 gap changes by −74 meV when squeezed and by +26 meV when stretched. Those make no single slope. The squeezed side alone gives a dE/d ln V of 3.70 eV and the stretched side 1.28, and neither counts as a result.", "The least direct gap changes by −81 meV when squeezed and by +46 meV when stretched. Those make no single slope. The squeezed side alone gives a dE/d ln V of 4.06 eV and the stretched side 2.28, and neither counts as a result.", "The remaining notes are on the crystal's structure and ground state.", "The crystal's relaxation moved far from the starting structure.", "Its volume ends 6% smaller than in the measured structure from which it began."]}, "run_times": {"this_property": ["r²SCAN+rVV10 relaxation in a fixed cell, 7 runs (70 atoms, 72 k-points): from 34 s (4 steps) to 3.0 min (7 steps) on 16 vCPUs, summing to 12 min.", "r²SCAN+rVV10 single point with band energies, 3 runs (70 atoms, 12 k-points): from 11 s to 53 s (both of those: bands at 17 k-points) on 16 vCPUs, summing to 78 s.", "Together these used 3.7 vCPU-hours."]}}